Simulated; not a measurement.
{"formula": "CaPtO3", "space_group": "Cmcm", "property": "relaxed structure and ground state", "method": {"name": "HSEsol", "program": "dft", "in_general": "The crystal is relaxed with density functional theory in a plane-wave PAW code, using HSEsol, a hybrid of PBEsol with a quarter of exact exchange at short range, with spin. DFT starts from a learned potential's guess (PET-MAD or PET-OMat) where that lies near the starting structure, and from the starting structure too where the guess goes far. A few collinear magnetic orders are tried wherever a moment survives, and the relaxation keeps the starting symmetry unless such an order lowers it. All this is at 0 K, for perfectly ordered crystals, without zero-point energy, spin–orbit coupling, a Hubbard U or long-range dispersion forces. Here r²SCAN relaxes each crystal first and searches its magnetic orders. HSEsol then relaxes it again on a coarser k-mesh, and its energy is corrected to the usual mesh by the change that r²SCAN shows between the two. In HSE06, where we tested it, that leaves an error of about 2 meV per atom in an insulator, and up to 20 in a metal. Where both functionals give a crystal no moments and a gap of over 0.15 eV, and r²SCAN shows that the coarser mesh displaces its structure, that is corrected in the same way.", "caveats": ["HSEsol keeps HSE06's screening length, which HSE06's authors chose partly by its agreement with 13 solids' measured band gaps, and this crystal may have been among them."]}, "structure": {"cell": {"a": 3.096, "b": 9.832, "c": 7.253}, "sites": [["Ca", "4c", 0, 0.25, 0.25], ["Pt", "4a", 0, 0, 0], ["O", "4c", 0, 0.9179, 0.25], ["O", "8f", 0, 0.3734, 0.5477]], "relaxed_in": "HSEsol", "starting_structure": "a measured one from the Crystallography Open Database", "before_relaxation": {"space_group": "Cmcm", "cell": {"a": 3.126, "b": 9.92, "c": 7.351}, "sites": [["Ca", "4c", 0, 0.25, 0.25], ["Pt", "4a", 0, 0, 0], ["O", "4c", 0, 0.9253, 0.25], ["O", "8f", 0, 0.377, 0.5451]]}}, "values": {"volume_Å3_per_atom": 11.04, "density_g_per_cm3": 8.52, "formation_energy_eV_per_atom": -1.719, "band_gap_eV": 3.18, "least_direct_gap_eV": 3.32, "magnetic_order": "none"}, "measured": ["Measured at an unlisted temperature: a = 3.126 Å, b = 9.920 Å and c = 7.351 Å (Ohgushi et al., Physics and Chemistry of Minerals, 2008; COD 9010961). That crystal was made under high pressure. The relaxed volume is 3.1% smaller. In the measured cell, the relaxed fractional coordinates put every atom within 0.08 Å of its measured place."], "notes_on_the_results": {"notes": ["Relaxed CaPtO₃: space group Cmcm, 10 atoms in the primitive cell, 11.04 Å³ per atom, 8.52 g/cm³", "Neighbours: Ca has 8 O (2 at 2.26, 4 at 2.45 and 2 at 2.48 Å) [1 more O at 3.27 Å]. Pt has 6 O (2 at 1.98 and 4 at 2.02 Å) [PtO₆ octahedron, angles 80 to 100°]. O1 has 2 Pt at 1.98 Å (132° apart) and 2 Ca at 2.26 Å. O2 has 2 Pt at 2.02 Å (100° apart) and 3 Ca (2 at 2.45 and 1 at 2.48 Å). The shortest Ca–Pt distance is 3.05 Å, Ca–Ca 3.10 Å and Pt–Pt 3.10 Å.", "Formation energy: −1.719 eV per atom, from fcc Ca (space group Fm-3m), fcc Pt (space group Fm-3m, ferromagnetic in the lowest state that our search found in HSEsol, unlike the real metal) and O₂ molecules.", "Magnetism: no moments.", "r²SCAN had relaxed the crystal to 11.42 Å³ per atom.", "Band gap (HSEsol): 3.18 eV, indirect, from a point near k = (0, 0.5, 0) to a point near k = (0.34, 1, 0.3). The least direct gap is 3.32 eV, at the zone-boundary point k = (0, 1, 0). On this structure r²SCAN's gap is 1.80 eV, from a point near k = (0.45, 1, 0) to a point near k = (0.34, 1, 0.3), and its least direct gap is 1.90 eV. Here k is in the reciprocal axes of the conventional cell."]}, "run_times": {"this_calculation": ["r²SCAN single point, 4 runs (10 atoms): from 4 s (48 k-points) to 12 s (400 k-points) on 4 vCPUs (AMD EPYC), summing to 36 s.", "r²SCAN relaxation (10 atoms, 96 k-points, 6 steps): 10 s on 4 vCPUs (AMD EPYC).", "HSEsol relaxation (10 atoms, 48 k-points, 5 steps): 2.2 min on 16 vCPUs (AMD EPYC).", "r²SCAN single point with band energies, 2 runs (10 atoms, 96 k-points): 6 s (bands at 24 k-points) and 8 s (bands at 101 k-points) on 4 vCPUs (AMD EPYC).", "HSEsol single point with band energies (10 atoms, 96 k-points, bands at 4 k-points): 46 s on 16 vCPUs (Intel Xeon).", "Together these used 52 vCPU-minutes."]}}